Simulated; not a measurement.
{"material": "amorphous Zr₅₃Y₃₃Hf₁₄ oxynitride with 24% N", "family": "amorphous high-κ oxides", "design": {"base": "Zr", "second": "Y", "second_percent": 33, "third": "Hf", "third_percent": 14, "fourth": null, "fourth_percent": 0, "nitrogen": 24}, "nominal_atomic_percent": {"Hf": 5.31, "N": 14.9, "O": 47.19, "Y": 12.51, "Zr": 20.09}, "method": "One cell of this glass, which learned potentials quenched from the melt and DFT then relaxed. One cell's values scatter about the glass's. Springs kept the hot anions from pairing. So fast a quench leaves more disorder than a real glass has, and the composition may really crystallise or unmix. VASP then calculated the cells in r²SCAN+rVV10 at one k-point, without spin. A cell counts as relaxed if no force is over 0.15 eV/Å. A learned potential proposes how the ions follow a strain or a field, and directions in which it slides are pinned. That can leave one cell's modulus a fifth too high. The moduli are Voigt's averages, an upper bound. Neighbours are counted within 1.32 times the cation's usual distance to its three nearest anions, and their means are over the cations. The mean bond length averages each kind of bond's median. The formation energy is from the elements' crystals and molecules, whose runs had their own cutoff and k-meshes, with no correction. The electrons' responses are plain r²SCAN's. The spectrum is of independent electrons on a finer mesh, with the empty bands raised by HSE06's shift. Tauc's line is fitted where α is 30,000 to 200,000 per cm, and no gap is given where it ends well below the cells' lowest transitions. The index is at 633 nm, from ε∞ in a finite field, with that spectrum's dispersion.", "check_against_measurements": {"summary": "Against measurements on dense films and bulk glasses of oxides and oxynitrides, this method's mean error, and its root-mean-square error in a change, were: density 1% low and 5% (45 cases); Young's modulus 18% low and 21% (29 cases); index 1% high and 3% (34 cases); dielectric constant κ 3% low and 37% (76 cases); Tauc gap 13% low and 23% (31 cases, and 1 with no value). Over amorphous materials of all sorts, they were 1% high and 2% for 50 bond lengths, and 1% high and 13% for 53 coordination numbers. No formation energy or thermal conductivity was compared.", "properties": {"density": {"bar": "met", "least_change_taken_as_resolved": "12%"}, "Young's modulus": {"bar": "missed, with an error in a change of 21% (23% among films), against a bar of 11% and 64% for predicting no change", "least_change_taken_as_resolved": "26%"}, "refractive index": {"bar": "missed, with an error in a change of 4.1% among films, against a bar of 3.5% and 19% for predicting no change", "least_change_taken_as_resolved": "7%"}, "dielectric constant κ": {"bar": "missed, with an error in a change of 37% (45% among films), against a bar of 15% and 90% for predicting no change", "least_change_taken_as_resolved": "57%"}, "Tauc gap": {"bar": "missed, with an error in a change of 23%, against a bar of 9% and 39% for predicting no change", "least_change_taken_as_resolved": "26%"}, "mean bond length": {"bar": "missed, with an error in a change of 2.7% among films, against a bar of 2% and 22% for predicting no change", "least_change_taken_as_resolved": "4%"}, "mean coordination number": {"bar": "missed, with an error in a change of 13% (15% among films), against a bar of 10% and 69% for predicting no change", "least_change_taken_as_resolved": "17%"}}}, "known_limit": "In the comparison with measurements, five of nine films with much La or Zr had a calculated κ of 1.6 to 1.8 times the measured one, though two of LaLuO₃ had a third too little. So a rise in κ that comes from adding either may not be real.", "atoms_in_the_cell": {"Hf": 5, "N": 14, "O": 47, "Y": 12, "Zr": 20}, "density_g_per_cm3": 5.881, "youngs_modulus_gpa": 138.385, "mean_coordination": 6.081, "mean_bond_length_angstrom": 2.191, "formation_energy_ev_per_atom": -3.225, "static_dielectric_constant": 22.798, "refractive_index": 2.272, "tauc_gap_ev": 3.792, "bulk_modulus_gpa": 119.724, "shear_modulus_gpa": 52.926, "electronic_dielectric_constant": 4.906, "hse06_gap_between_levels_at_gamma_ev": 3.88, "failures": [], "structure_from_the_learned_potential": {"cubic_cell_side_angstrom": 11.025, "positions_angstrom": {"Hf": [[7.198, 6.94, 3.998], [5.088, 2.405, 7.965], [8.972, 10.369, 10.593], [8.342, 1.444, 2.392], [2.019, 8.613, 3.132]], "N": [[1.493, 0.378, 9.272], [0.907, 10.34, 3.751], [1.716, 2.059, 1.201], [1.17, 2.164, 3.964], [9.216, 0.79, 8.929], [10.712, 6.463, 6.792], [4.395, 4.378, 7.606], [7.147, 6.277, 10.659], [6.565, 8.845, 5.915], [5.401, 9.123, 0.397], [3.635, 1.413, 6.962], [2.216, 8.481, 10.098], [0.756, 1.195, 6.755], [5.3, 6.401, 4.874]], "O": [[7.764, 5.458, 5.227], [1.563, 4.267, 6.877], [4.017, 6.278, 9.832], [6.553, 0.444, 3.144], [6.682, 2.965, 6.577], [3.05, 7.066, 2.257], [9.326, 8.694, 7.735], [2.323, 4.675, 3.994], [0.81, 3.326, 9.364], [0.602, 7.587, 4.298], [2.705, 10.075, 1.674], [4.831, 3.669, 4.706], [5.104, 4.137, 0.638], [9.528, 10.487, 5.993], [4.723, 0.969, 0.785], [9.423, 2.918, 1.463], [9.455, 3.571, 7.14], [9.84, 6.235, 9.541], [6.098, 6.351, 2.347], [0.754, 8.292, 1.422], [10.529, 0.105, 0.691], [3.735, 9.153, 4.212], [6.628, 8.812, 3.05], [6.592, 5.907, 7.936], [9.005, 10.57, 2.991], [9.304, 3.663, 9.774], [7.632, 0.586, 0.498], [3.989, 8.099, 7.719], [8.87, 8.243, 4.494], [0.175, 5.12, 1.122], [7.329, 9.49, 9.48], [2.73, 4.45, 1.433], [2.71, 6.663, 6.039], [7.264, 2.895, 3.466], [10.736, 4.692, 4.048], [6.897, 0.542, 5.676], [6.468, 0.949, 8.595], [3.693, 2.526, 9.544], [1.437, 5.87, 9.136], [10.684, 9.495, 9.804], [3.979, 1.231, 3.686], [8.583, 6.685, 2.308], [9.406, 1.781, 4.139], [4.378, 10.329, 9.156], [8.657, 8.722, 0.671], [6.548, 3.327, 9.351], [0.911, 9.218, 7.096]], "Y": [[2.894, 10.314, 7.564], [10.786, 2.157, 10.899], [0.349, 7.753, 8.765], [9.89, 8.576, 2.481], [1.895, 6.384, 0.481], [9.013, 3.749, 4.944], [9.086, 5.129, 0.631], [7.557, 10.348, 7.45], [4.293, 5.325, 2.918], [4.898, 10.178, 2.412], [2.796, 2.887, 5.317], [8.001, 7.245, 8.782]], "Zr": [[10.332, 8.34, 5.923], [6.887, 7.725, 1.061], [5.848, 10.976, 10.427], [5.896, 1.906, 4.531], [1.938, 2.121, 8.243], [5.712, 5.058, 9.92], [5.954, 4.953, 6.222], [7.598, 10.068, 4.424], [1.0, 5.761, 5.299], [3.657, 2.721, 0.483], [3.039, 5.835, 7.841], [2.149, 0.805, 2.811], [1.312, 10.083, 11.015], [8.212, 2.572, 8.462], [10.924, 0.7, 4.864], [1.04, 3.821, 2.577], [4.688, 8.09, 5.703], [4.169, 8.371, 9.83], [10.795, 10.874, 7.956], [10.72, 4.725, 8.359]]}}, "structure_relaxed_by_dft": {"cubic_cell_side_angstrom": 11.014, "positions_angstrom": {"Hf": [[7.194, 6.951, 4.015], [5.074, 2.401, 7.973], [8.969, 10.358, 10.615], [8.323, 1.461, 2.391], [2.022, 8.589, 3.12]], "N": [[1.483, 0.372, 9.268], [0.891, 10.306, 3.763], [1.714, 2.059, 1.198], [1.135, 2.158, 3.964], [9.221, 0.787, 8.953], [10.695, 6.456, 6.78], [4.406, 4.394, 7.62], [7.128, 6.283, 10.646], [6.571, 8.821, 5.89], [5.396, 9.125, 0.41], [3.622, 1.419, 6.951], [2.22, 8.486, 10.069], [0.726, 1.173, 6.75], [5.294, 6.39, 4.859]], "O": [[7.757, 5.457, 5.229], [1.554, 4.261, 6.849], [3.987, 6.268, 9.847], [6.545, 0.462, 3.155], [6.654, 2.959, 6.562], [3.066, 7.059, 2.25], [9.344, 8.715, 7.736], [2.314, 4.656, 3.97], [0.804, 3.315, 9.339], [0.606, 7.557, 4.281], [2.699, 10.07, 1.693], [4.818, 3.677, 4.707], [5.113, 4.133, 0.635], [9.492, 10.468, 5.982], [4.725, 0.968, 0.789], [9.45, 2.928, 1.487], [9.435, 3.563, 7.126], [9.817, 6.23, 9.524], [6.105, 6.346, 2.359], [0.769, 8.282, 1.41], [10.535, 0.108, 0.704], [3.732, 9.139, 4.205], [6.641, 8.819, 3.037], [6.577, 5.937, 7.92], [9.006, 10.568, 2.964], [9.296, 3.65, 9.776], [7.631, 0.608, 0.506], [4.0, 8.055, 7.714], [8.871, 8.242, 4.493], [0.179, 5.133, 1.101], [7.339, 9.497, 9.486], [2.731, 4.452, 1.415], [2.711, 6.655, 6.016], [7.241, 2.922, 3.446], [10.719, 4.682, 4.027], [6.882, 0.536, 5.687], [6.474, 0.964, 8.589], [3.686, 2.526, 9.534], [1.427, 5.857, 9.118], [10.67, 9.488, 9.805], [3.958, 1.24, 3.692], [8.577, 6.681, 2.316], [9.335, 1.759, 4.166], [4.415, 10.302, 9.119], [8.673, 8.691, 0.672], [6.544, 3.342, 9.331], [0.932, 9.196, 7.105]], "Y": [[2.894, 10.282, 7.55], [10.767, 2.148, 10.864], [0.344, 7.741, 8.762], [9.899, 8.556, 2.484], [1.919, 6.374, 0.464], [9.005, 3.753, 4.93], [9.08, 5.126, 0.626], [7.526, 10.324, 7.44], [4.302, 5.306, 2.912], [4.891, 10.181, 2.424], [2.787, 2.877, 5.297], [7.995, 7.259, 8.776]], "Zr": [[10.348, 8.328, 5.903], [6.892, 7.718, 1.079], [5.853, 10.975, 10.422], [5.887, 1.916, 4.54], [1.912, 2.1, 8.212], [5.692, 5.061, 9.905], [5.959, 4.945, 6.22], [7.615, 10.083, 4.421], [1.006, 5.732, 5.278], [3.656, 2.715, 0.485], [3.042, 5.843, 7.837], [2.127, 0.808, 2.817], [1.314, 10.076, 11.013], [8.201, 2.562, 8.462], [10.889, 0.693, 4.856], [1.024, 3.821, 2.537], [4.677, 8.067, 5.697], [4.184, 8.358, 9.83], [10.762, 10.825, 7.961], [10.7, 4.72, 8.339]]}}, "run_times": ["melt and quench on the learned potential PET-MAD-S 1.6 (with VASP's single points, to correct its pressure), 6 runs (98 to 103 atoms): 4,940 to 7,031 s each on 4 vCPUs (Intel Xeon).", "r²SCAN+rVV10 relaxation in VASP, 6 runs (98 to 103 atoms): 273 to 927 s each on 16 vCPUs (AMD EPYC, Intel Xeon).", "r²SCAN response to a field in VASP, 4 runs (98 to 103 atoms): 1,644 to 2,558 s each on 16 vCPUs (AMD EPYC, Intel Xeon).", "r²SCAN+rVV10 force constants in VASP, 4 runs (98 to 103 atoms): 265 to 710 s each on 16 vCPUs (AMD EPYC, Intel Xeon).", "r²SCAN+rVV10 elastic constants in VASP, with no result: 838 s on 16 vCPUs (Intel Xeon).", "HSE06 levels in VASP, 4 runs (98 to 103 atoms): 182 to 406 s each on 16 vCPUs (AMD EPYC, Intel Xeon).", "r²SCAN optical spectrum in VASP, 4 runs (98 to 103 atoms): 357 to 564 s each on 16 vCPUs (AMD EPYC).", "r²SCAN+rVV10 elastic constants in VASP, 5 runs (98 to 103 atoms): 934 to 1,344 s each on 16 vCPUs (AMD EPYC, Intel Xeon)."]}